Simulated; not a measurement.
{"formula": "Mg3Al14O24", "space_group": "Cm", "property": "point defect", "of": {"defect": "Cl on O's site", "site": ["O", "2a", 0.2669, 0, 0.6333]}, "method": {"name": "r²SCAN supercell at one k-point, searched from several starting structures in PBEsol, corrected for its size, and set against HSE06's band edges", "program": "VASP 6.6.1, with our DFT code for the band edges and the permittivity, and pydefect 0.10.1 for the correction", "known_error": "Twenty donors' levels were 0.15 eV from measured ones on average, but the seven deeper than 0.1 eV were 0.4 off and the worst 1.4; formation energies were 0.5 eV off for Schottky and Frenkel pairs, nearly all in halides, and a like calculation of neutral oxygen vacancies was 0.8 eV off."}, "notes": ["Charges from +1 to −1 were calculated, in a supercell of 82 atoms whose images lie 9.7 Å apart. There, at one mean-value k-point, away from Γ, VASP relaxed 13 defect structures with PBEsol, and then, with r²SCAN, the best at each charge that the defect held. A relaxation stops, often at its first step in the second functional, once it is predicted to gain under 4 meV more in the first or 8 meV in the second, and that gain is counted. One that runs out of steps may have up to 50 meV left. The size correction (after Kumagai and Oba) uses a static permittivity of 8.1 to 8.6 by axis. Of three sites it is on the one that is lowest at a charge of +1, by 1.30 and 2.18 eV in PBEsol. Its other charges were started only there, and on another site its levels may differ. Of the 18 sites that O has, only three were calculated.", "The remaining notes are on the crystal's structure and ground state.", "The gap in r²SCAN is typically 20 to 30% too narrow, by our tests."], "caution": "Some of these results are doubtful; see the notes after them.", "structure": {"cell": {"a": 18.573, "b": 5.679, "c": 8.019, "beta": 114.62}, "sites": [["Mg", "2a", 0, 0, 0], ["Mg", "2a", 0.1724, 0, 0.4174], ["Mg", "2a", 0.5067, 0, 0.755], ["Al", "2a", 0.0913, 0, 0.7106], ["Al", "2a", 0.3333, 0, 0.3383], ["Al", "2a", 0.4166, 0, 0.0467], ["Al", "2a", 0.588, 0, 0.2076], ["Al", "2a", 0.668, 0, 0.672], ["Al", "2a", 0.752, 0, 0.3736], ["Al", "2a", 0.8396, 0, 0.0851], ["Al", "2a", 0.9195, 0, 0.5448], ["Al", "4b", 0.004, 0.2481, 0.3804], ["Al", "4b", 0.1732, 0.2453, 0.0374], ["Al", "4b", 0.3337, 0.242, 0.7231], ["O", "2a", 0.0773, 0, 0.462], ["O", "2a", 0.0963, 0, 0.953], ["O", "2a", 0.2467, 0, 0.1356], ["O", "2a", 0.2669, 0, 0.6333], ["O", "2a", 0.4134, 0, 0.8079], ["O", "2a", 0.4235, 0, 0.2989], ["O", "2a", 0.5816, 0, 0.4526], ["O", "2a", 0.5979, 0, 0.9872], ["O", "2a", 0.7517, 0, 0.1263], ["O", "2a", 0.7557, 0, 0.6238], ["O", "2a", 0.9064, 0, 0.7604], ["O", "2a", 0.9242, 0, 0.3048], ["O", "4b", 0.0005, 0.2216, 0.608], ["O", "4b", 0.0052, 0.2798, 0.151], ["O", "4b", 0.1614, 0.2519, 0.7937], ["O", "4b", 0.1711, 0.2807, 0.279], ["O", "4b", 0.3358, 0.2706, 0.4615], ["O", "4b", 0.3471, 0.2528, 0.9654]], "relaxed_in": "r²SCAN", "starting_structure": "a calculated one from the Materials Project"}, "values": {"host_band_gap_eV": 6.43, "stable_charges": [1, 0], "further_charges_may_be_stable": true, "transition_levels": [{"charges": "+1/0", "above_valence_band_eV": null, "below_conduction_band_eV": null}], "formation_energy_with_fermi_level_at_valence_band_top_eV": {"+1": -2.37, "0": null, "-1": 10.62}, "formation_energy_with_fermi_level_in_mid_gap_eV": 0.85, "growth_for_these_energies": {"favours_the_defect": "most", "chemical_potentials_from_elements_at_0_K_eV": {"Cl": -2.88, "O": -5.51}, "in_equilibrium_with": ["the phases into which the crystal would decompose, in its place", "elemental Al", "solid Al₂O₃ from the Materials Project", "solid MgAl₂O₄ from the Materials Project", "solid MgCl₂ from the Materials Project"]}, "unpaired_electrons": {"+1": 0, "0": 1}}, "ground_state": {"method": "r²SCAN", "program": "our DFT code", "energy_above_hull_meV_per_atom": 21, "magnetic_order": "none"}, "notes_on_the_results": {"notes": ["Aligned by the mean electrostatic potential, HSE06's valence-band top lies 0.92 eV below r²SCAN's, and its conduction-band bottom 0.12 eV above r²SCAN's, whose gap is 5.40 eV with the supercell's settings. Unless it is said below, a deep level stays put while those edges move, so its depth changes by that edge's shift.", "It isn't known whether the defect can turn negative.", "At a charge of +1, it has 2 Al at 2.24 Å and 1 Mg at 2.29 Å, where O had 2 Al at 1.79 Å and 1 Mg at 1.88 Å, and lies 0.5 Å off the site. At a charge of 0 the defect has the localised electron. 28% of its orbital is on one Al, with 42% in all on four O nearby. The Al's 4 bonds to O, of 1.74 to 1.84 Å, lengthen by between 0.07 and 0.10 Å. The Al moves 0.21 Å relative to those neighbours.", "At a charge of −1 it or the atoms near it can rearrange, but the best such structure that was found misses being stable by 0.39 eV where it comes nearest: it has 2 Al at 2.23 to 2.26 Å and 1 Mg at 2.49 Å, where O had 2 Al at 1.79 Å and 1 Mg at 1.88 Å, and lies 0.5 Å off the site, and one Mg atom has moved 0.8 Å away from the defect's site.", "These energies put the crystal 21 meV per atom above its competing phases of other formulas, which is within the functional's error, so it is taken as level with them, which narrows the chemical potentials' range or fixes them.", "The following capture's numbers are only for information, and aren't settled, since the energy of one of its two charges isn't. At a charge of 0 the defect can capture a hole from the valence-band top, which frees 6.16 eV. The atoms then move, by 2.2 amu^½ Å in mass-weighted distance, and give 1.95 eV to phonons, so the emission peaks at 4.21 eV. Of that relaxation, 0.45 eV is the correction for the cell's size, mostly for the ions' polarisation beyond it. The motion and its forces are only those within the cell. By the forces that set off that motion, the phonons' mean energy is 76 meV, and so the Huang–Rhys factor is 26. That makes the band 0.91 eV wide at half its height in the cold, and 0.96 eV at 300 K. The two states' parabolas cross 2.3 eV up, which is the classical barrier to capture without light. Any error in HSE06's gap passes into these energies.", "At a charge of −1 the extra electrons spread widely from each of the search's usual starting structures that settled in PBEsol, whose conduction band lies too low. So four distorted starting structures were relaxed again at a k-point where that band lies 0.71 eV higher. The lowest structure that kept those electrons localised was relaxed in r²SCAN at the usual k-point, and kept them there too.", "At a charge of 0 the electron is loosely trapped. In our tests such ones came out up to 1.1 eV deeper than in HSE06, so that charge's energy and levels aren't settled.", "These numbers aren't settled, and are only for information. With the Fermi level at the valence-band top, the formation energy came out at 3.79 eV at a charge of 0. A localised carrier's energy is from an orbital of the distorted cell without it, and moves with its band edge from r²SCAN to HSE06. Counted from the valence-band top, the runs put the level (+1/0) at 6.16 eV.", "Cl₂ and O₂ are taken as no richer than at 1000 K and 1 bar, and all else is at 0 K. With the Fermi level less than 2.37 eV above the valence-band top its energy is below zero, so it would form until it had pushed the Fermi level back. The supercell's shape and volume were held, and the strain around this Cl reaches its images, so the formation energies may be too high or too low.", "Only the nearest neighbours are listed, so longer bonds may be left out. HSE06 often makes so wide a gap too narrow, by a few tenths of an eV or, in the widest, by over 2 eV, so levels may lie further from one edge or both than is given, and one just inside the true gap may be missed. The edges' error also passes into the formation energies of charged states, and of those with a shallow or localised carrier."]}, "run_times": {"this_property": ["Our DFT code, r²SCAN single point (41 atoms, 24 k-points): 41 s on 4 vCPUs (Intel Xeon).", "Our DFT code, HSE06 single point (41 atoms, 16 k-points): 83 s on 16 vCPUs (AMD EPYC).", "Our DFT code, r²SCAN single point with band energies (41 atoms, 48 k-points, bands at 4 k-points): 14 s on 16 vCPUs (AMD EPYC).", "Our DFT code, r²SCAN DFPT Γ-point phonons, permittivity and Born charges with their ground state (41 atoms, 24 k-points, further k-points of its own for the field's response): 1.9 min on 16 vCPUs (AMD EPYC).", "pydefect, finite-size charge corrections, 16 runs: 2 to 3 s each on 4 vCPUs (AMD EPYC), summing to 34 s.", "Its runs, timed or not, include those on the perfect crystal, and any on an element, but not those behind its hull of competing phases."]}}